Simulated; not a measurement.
{"formula": "LiCeBrCl4", "space_group": "C2/m", "property": "band gap", "method": {"name": "HSE06, without phonons or spin–orbit coupling, but for the values that name the coupling", "program": "dft", "known_error": "In our three tests on gaps that end in an empty f level, HSE06 without spin–orbit coupling lay 0 to 1.1 eV above the measured optical gap."}, "notes": ["The change that spin–orbit coupling makes to the gap is from HSE06 made self-consistent with it."], "caution": "The crystal's structure or ground state is in some doubt; see the notes after the results.", "structure": {"cell": {"a": 12.064, "b": 8.406, "c": 7.446, "beta": 98.51}, "sites": [["Li", "4i", 0.1238, 0, 0.3974], ["Ce", "4i", 0.2849, 0, 0.8971], ["Br", "4i", 0.4487, 0, 0.1976], ["Cl", "4i", 0.074, 0, 0.7185], ["Cl", "4i", 0.3071, 0, 0.5513], ["Cl", "8j", 0.1674, 0.1882, 0.139]], "relaxed_in": "r²SCAN+rVV10", "starting_structure": "a calculated one from the Alexandria database"}, "values": {"band_gap_eV": 1.6, "gap_type": "direct", "valence_top_at": "Γ", "conduction_bottom_at": "Γ", "least_direct_gap_eV": 1.6, "band_gap_with_spin_orbit_eV": 1.47, "least_direct_gap_with_spin_orbit_eV": 1.47}, "ground_state": {"method": "r²SCAN+rVV10", "program": "dft", "energy_above_hull_meV_per_atom": 92, "band_gap_eV": 0.71, "magnetic_order": "none"}, "notes_on_the_results": {"notes": ["The remaining notes are on the crystal's structure and ground state.", "The crystal's relaxation moved far from the starting structure."]}, "run_times": {"this_property": ["HSE06 single point with band energies, 2 runs (14 atoms, bands at 4 k-points): 65 s (12 k-points) and 3.0 min (48 k-points) on 16 vCPUs (Intel Xeon).", "r²SCAN+SOC single point with band energies (14 atoms, 30 k-points, with a search for the band edges over many further k-points): 17 s on 16 vCPUs (Intel Xeon).", "HSE06+SOC single point (14 atoms, 12 k-points): 4.2 min on 16 vCPUs (Intel Xeon).", "r²SCAN single point (14 atoms, 24 k-points): 10 s on 4 vCPUs (Intel Xeon).", "r²SCAN single point (14 atoms, 5×5×5 k-mesh): 9 s on 16 vCPUs (Intel Xeon).", "r²SCAN single point with band energies (14 atoms, 72 k-points, bands at 122 k-points): 11 s on 16 vCPUs (Intel Xeon).", "r²SCAN single point with band energies (14 atoms, 72 k-points, bands at 10 k-points): 22 s on 4 vCPUs (Intel Xeon).", "Together these used 2.4 vCPU-hours."]}}